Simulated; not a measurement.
{"formula": "Al3CrS6", "space_group": "R3", "property": "surface energy and band edges", "of": {"face": "(1 0 -1 4)", "terminations": ["S, with S at 0.09 Å and Al at 0.26 Å beneath it as cut", "S, with S at 0.09 Å and Cr at 0.23 Å beneath it as cut"]}, "method": {"name": "r²SCAN on a slab", "program": "dft"}, "notes": ["The cut breaks 11.2 Al–S (2.39 to 2.44 Å) and 3.7 Cr–S (2.43 Å) bonds per nm², for the two new faces together.", "The slab's two sides differ, so its energy and stress are their means, and any pair of numbers is in the order of the terminations.", "The slab is bare and stoichiometric. A learned potential (PET-OMat) chose its cut.", "The remaining notes are on the crystal's structure and ground state.", "r²SCAN can choose the wrong magnetic order, or give one to a crystal that really has none."], "caution": "Some of these results are doubtful; see the notes after them.", "structure": {"cell": {"a": 6.009, "c": 16.947}, "sites": [["Al", "3a", 0, 0, 0], ["Al", "3a", 0, 0, 0.1782], ["Al", "3a", 0, 0, 0.4976], ["Cr", "3a", 0, 0, 0.8225], ["S", "9b", 0.0099, 0.3216, 0.0878], ["S", "9b", 0.0208, 0.6771, 0.5778]], "relaxed_in": "r²SCAN", "starting_structure": "a calculated one from the Alexandria database", "slab": {"atoms": 60, "thickness_A": 19.7, "surface_cell": {"a": 6.01, "b": 8.95, "gamma": 90.0}}}, "values": {"mean_surface_energy_J_per_m2": null, "ionisation_energy_eV": null, "electron_affinity_eV": null}, "ground_state": {"method": "r²SCAN", "program": "dft", "energy_above_hull_meV_per_atom": 38, "magnetic_order": "antiferromagnetic"}, "notes_on_the_results": {"notes": ["As cut, the slab has an electric field inside, from a polar cut or from charge that passes between its sides, and it wasn't relaxed. Another termination of this face needn't have one. Such a field tilts a slab's levels, and makes its energy depend on its thickness. So its figures are unreliable, and none is given as a value.", "The remaining notes are on the crystal's structure and ground state.", "Without a U, the gap in r²SCAN of a compound with moments on an open d shell can be several times too narrow."], "on_the_method": {"known_error": "None applies, since it gives no value."}}, "run_times": {"this_property": ["The learned potential PET-OMat, first guess at the structure, which DFT may not use (20 atoms): 7 s on 4 vCPUs (AMD EPYC).", "The learned potential PET-OMat, screening and relaxations of candidate slabs, 6 runs: from 54 s (at most 96 atoms, 1 face) to 5.5 min (at most 200 atoms, 2 faces) on 16 vCPUs, summing to 14 min.", "r²SCAN single point, 27 runs (spin-polarised): from 6 s (20 atoms, 40 k-points) to 20 min (120 atoms, 35 k-points, cell with vacuum) on 16 vCPUs, summing to 82 min.", "r²SCAN relaxation in a fixed cell, 5 runs (spin-polarised, cell with vacuum): from 52 s (40 atoms, 6 k-points, 7 steps) to 15 min (100 atoms, 18 k-points, 11 steps) on 16 vCPUs, summing to 22 min.", "r²SCAN single point with band energies, 3 runs (spin-polarised): from 7 s (20 atoms, 24 k-points, bands at 1 k-point) to 11 min (100 atoms, 36 k-points, bands at 17 k-points, cell with vacuum) on 16 vCPUs, summing to 13 min.", "HSE06 single point with band energies (20 atoms, 24 k-points, bands at 3 k-points, spin-polarised): 62 s on 16 vCPUs (AMD EPYC).", "HSE06 single point, 2 runs (spin-polarised, cell with vacuum): 2.6 min (40 atoms, 6 k-points) and 12 min (60 atoms, 8 k-points) on 16 vCPUs (AMD EPYC).", "Together these used 39 vCPU-hours.", "These runs were for 6 cuts of its faces together."]}}